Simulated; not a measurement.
{"title": "Diffusion of Nb through IrAl, by Al vacancies", "series": ["Guests in IrAl, on the Al site", "Nb in intermetallic compounds, on a host atom's site"], "method": "Plane-wave PAW DFT in our DFT code, in a neutral periodic cell of the ideal crystal, of fixed size, at 0 K, with no zero-point energy or spin–orbit coupling. The learned potential PET-OMat-S 1.0 proposed starting structures, and gives none of the values. r²SCAN relaxed them with quicker settings: a 2×2×2 k-mesh, a smearing of 0.2 eV, coarser grids, larger cores for a host's late metals, and plane waves that fade out around 390 eV. r²SCAN's energies are single points at those structures, on a 5×5×5 mesh (interpolated from a coarser one) with that cutoff at 570 eV and a search for lower electronic and magnetic states, and are extrapolated from a smearing of 0.1 eV to none. PBEsol, RPBE and optB86b-vdW gave single points on the coarse mesh, with spin only where r²SCAN has moments and with those structures stretched to each one's own lattice, and take r²SCAN's correction for the mesh.", "search": "The potential found 10 forms and tried 56 paths between them. r²SCAN then made 10 relaxations, screened the saddles that could matter by single points, and made 2 climbing-image elastic bands, from bent starts. No saddle's vibrations were calculated. The search allows one vacancy, within 5.4 Å of the guest, and at most one host atom on a wrong site, so it leaves out clusters of vacancies. This is diffusion through the perfect lattice, while in a real film grain boundaries are often much faster.", "definitions": "The migration barrier is the highest saddle of the lowest path found on which the guest can travel without end, over the defect's lowest form. The pair has to travel as a whole, so the vacancy must also get round the guest, or leave it and come back. A binding energy is positive where the two attract. The activation energies are the highest saddle over the lone guest on its site, with and without the cost of making the vacancy, and hold at low temperature while few guests are paired. But where a vacancy costs less than the binding energy, most guests on these sites are paired in equilibrium, so the one with equilibrium vacancies counts from the pair, and equals the migration barrier. Clusters aren't allowed for. A guest that prefers another sort of site has to pay that difference too. A removed host atom joins its own pure element (face-centred cubic Ir; face-centred cubic Al), so energies for different sites aren't for one equilibrium. A relaxation volume is by how much the defect would swell a free crystal, and directions are on the conventional cell's three axes.", "known_errors": "Against measurements, the main method's activation energies with equilibrium vacancies, taken at a pure element's chemical potential or midway between the two and not at these records' narrower limits, were 51% off on average (2.25 eV, and at worst 101% too high, for Mo in MoSi₂) for 10 cases in TiC, ZrC, NbC, NiAl, MoSi₂, TiSi₂, CoSi₂ and TiN, and 9 were too high. That misses our mark for the values. The other functionals erred alike. The cell's size and the search's limits explain a part. The rest, which wasn't tested, is probably that real samples are off stoichiometry, and diffuse by clusters of defects or along boundaries. So diffusion in a real film may be many decades faster. The barrier wasn't checked apart from the other terms. In tests, a final mesh 1.6 times as dense moved 9 barriers by 0.01 eV on average (0.4% of their size, and 0.03 eV at most), and 21 vacancies' formation energies by 0.03 eV on average (1.4% of their size, and 0.13 eV at most). Cells of twice the size moved 14 barriers by 0.09 eV on average (3.0% of their size, and 0.39 eV at most), and 12 vacancies' formation energies by 0.07 eV on average (2.3% of their size, and 0.29 eV at most). VASP in our DFT code's place moved 7 barriers by 0.01 eV on average (0.3% of their size, and 0.02 eV at most), and 4 vacancies' formation energies by 0.01 eV on average (0.3% of their size, and 0.02 eV at most). The search can miss a lower path or form. Of 53 routes that a test searched again, twice as hard and with other potentials, 4 ended with a saddle or a resting form over 0.1 eV lower, and 2 with one that much higher, by up to 23% of the barrier. Binding energies are less sure in proportion. The denser mesh moved 7 of them by 0.03 eV on average (9% of their size, and 0.06 eV at most), and the larger cells moved 10 by 0.04 eV (10%, and 0.14 eV at most).", "doubts": ["Some of these results are doubtful; see the notes after them."], "host": {"name": "IrAl", "structure": "CsCl type", "space_group": "Pm-3m (221)", "r²SCAN lattice constants, Å": [2.994, 2.994, 2.994], "r²SCAN bulk modulus, GPa": 250, "supercell": "108 sites, at least 12.7 Å from their images", "formation energy, eV per atom": {"r²SCAN": -1.04, "PBEsol": -0.93, "RPBE": -0.92, "optB86b-vdW": -0.93}, "r²SCAN mean Bader charges, e": {"Ir": -2.33, "Al": 2.33}}, "values": {"migration barrier, eV": {"r²SCAN": 3.64, "PBEsol": 3.56, "RPBE": 3.23, "optB86b-vdW": 3.37}, "vacancy's formation energy, eV": {"against pure Al": {"r²SCAN": 1.37, "PBEsol": 1.52, "RPBE": 1.24, "optB86b-vdW": 1.32}}, "binding energy of the lowest pair, eV": {"r²SCAN": 0.39, "PBEsol": 0.31, "RPBE": 0.24, "optB86b-vdW": 0.25}, "activation energy at a fixed concentration of vacancies, eV": {"r²SCAN": 3.25, "PBEsol": 3.25, "RPBE": 2.99, "optB86b-vdW": 3.12}, "r²SCAN binding energy of a pair 5.19 Å apart, eV": 0.29, "the path's highest hop that moves the guest": {"in which": "the guest moves 2.84 Å", "its top over the lowest pair, eV": {"r²SCAN": 3.64, "PBEsol": 3.56, "RPBE": 3.23, "optB86b-vdW": 3.37}}, "directions": "That barrier is for travel in all three dimensions.", "agreement": "r²SCAN, PBEsol, RPBE and optB86b-vdW put the migration barrier from 3.23 to 3.64 eV, a spread of 11% of r²SCAN's value."}, "rates": {"about": "Each is log₁₀ of a rate in s⁻¹, as ν exp(−E/kT) with that functional's energy. ν is 4.8 THz, the frequency in a sine-shaped well of the limiting hop's r²SCAN height, length and mass. That leaves out the entropy and the number of equivalent hops, which can add two or more decades, and an error of 0.1 eV is 0.75 decades at 400 °C.", "one pair's passages over the highest saddle": {"100 °C": {"r²SCAN": -36.5, "PBEsol": -35.4, "RPBE": -31.0, "optB86b-vdW": -32.8}, "400 °C": {"r²SCAN": -14.6, "PBEsol": -14.0, "RPBE": -11.5, "optB86b-vdW": -12.5}, "800 °C": {"r²SCAN": -4.4, "PBEsol": -4.0, "RPBE": -2.5, "optB86b-vdW": -3.1}}}, "the lowest form, in r²SCAN": {"form": "The guest is on a site of Al, 0.08 Å from its centre. Empty site: Al (2.9 Å from the guest).", "guest's nearest atoms' distances, Å": {"Ir": [2.59, 2.59, 2.59, 2.59, 2.67, 2.67, 2.67, 2.67], "Al": [3.02, 3.02, 3.02, 3.02, 3.09]}, "guest's Bader charge, e": 1.6, "guest's Bader volume, Å³": 10.9, "guest's moment, μB": 0.0, "relaxation volume, Å³": 0.5, "atoms around the guest (x y z from it, Å)": "Ir -1.44 1.52 -1.52; Ir -1.44 -1.52 -1.52; Ir -1.44 -1.52 1.52; Ir -1.44 1.52 1.52; Ir 1.59 1.51 1.51; Ir 1.59 -1.51 -1.51; Ir 1.60 1.51 -1.51; Ir 1.59 -1.51 1.51; Al 0.07 0.00 3.01; Al 0.07 0.00 -3.02; Al 0.07 -3.02 0.00; Al 0.07 3.02 0.00; Al 3.09 0.00 0.00"}, "the highest saddle, in r²SCAN": {"on a hop in which": "the guest moves 2.84 Å", "guest's nearest atoms' distances, Å": {"Ir": [2.3, 2.44, 2.44, 2.62]}, "guest's Bader charge, e": 1.57, "guest's Bader volume, Å³": 12.9, "guest's moment, μB": 0.0, "relaxation volume, Å³": 7.9, "atoms around the guest (x y z from it, Å)": "Ir 0.00 -1.63 -1.63; Ir 0.00 -1.27 2.08; Ir 0.00 2.08 -1.28; Ir 0.00 1.85 1.85; Al -1.42 0.29 -2.67; Al 1.42 0.29 -2.67; Al -1.42 -2.67 0.29; Al 1.42 -2.67 0.29; Ir -2.92 -1.22 -1.21; Ir 2.92 -1.22 -1.21"}, "path": {"about": "Energies here are r²SCAN's with the quicker settings, over form A, which is the lowest with the final ones. These hops can be repeated without end, and each round advances the guest by 1.73 Å along [1 1 1] on average.", "forms": {"A": {"energy, eV": 0.0, "form": "The guest is on a site of Al, 0.08 Å from its centre. Empty site: Al (2.9 Å from the guest)."}, "B": {"energy, eV": 0.11, "form": "The guest is on a site of Al, 0.03 Å from its centre. Empty site: Al (4.2 Å from the guest)."}}, "hops": [{"from": "A", "to": "B", "in which": "an atom of Al moves 2.88 Å", "top, eV": 2.14}, {"from": "B", "to": "A", "in which": "an atom of Al moves 2.88 Å", "top, eV": 2.14}, {"from": "A", "to": "A", "in which": "the guest moves 2.84 Å", "top, eV": 3.61}]}, "notes_on_the_results": {"doubts": ["In r²SCAN this ideal crystal would gain by forming vacancies at any chemical potentials, so a real one probably differs from it, and nothing is given for an equilibrium.", "In r²SCAN the guest and a vacancy on the Al sites still attract by 0.29 eV when 5.19 Å apart. If that comes from the cell's size, that site's solution, binding and activation energies are off by up to as much."]}, "run_times": ["r²SCAN relaxation of the perfect supercell, in our DFT code (108 atoms): 48 s on 16 vCPUs (AMD EPYC).", "r²SCAN single points at the full cutoff, on the fine mesh with a search for lower electronic states, and on the coarse mesh, in our DFT code, 6 runs (107 to 108 atoms): 36 to 74 s each on one H100.", "single points in PBEsol, RPBE, optB86b-vdW, in our DFT code, 4 runs (107 to 108 atoms): 11 to 20 s each on one H100.", "relaxations of a reference crystal or molecule in each functional, in our DFT code, 8 runs (1 to 2 atoms): 6 to 14 s each on 8 vCPUs (AMD EPYC).", "a search for forms and paths with the learned potential PET-OMat-S 1.0, which only proposes structures (107 atoms): 635 s on 8 vCPUs (AMD EPYC).", "a stretch of the search for the lowest path, which is many r²SCAN relaxations and elastic bands, in our DFT code (107 atoms): 84 s on one H100.", "a search for single sites' forms with the learned potential PET-OMat-S 1.0, which only proposes structures, 2 runs (107 to 108 atoms): 37 to 178 s each on 4 vCPUs (Intel Xeon).", "r²SCAN relaxations of one site, in our DFT code, 2 runs (107 to 108 atoms): 69 to 118 s each on 8 vCPUs (AMD EPYC, AMD EPYC 9755)."]}